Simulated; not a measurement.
{"formula": "Na2CaHgF8", "space_group": "P2/m", "property": "magnetic ground state among collinear orders", "method": {"name": "r²SCAN", "program": "dft", "known_error": "On insulators without a U in our tests, it told rightly whether a magnet has a net moment or is an antiferromagnet in 124 of 135, missed measured ordered moments by 0.4 μB on average, and gave an order to 9 of 22 that really have none. Its competing phases and elements may have used any of our builds. Put on one zero, their energies agreed within 0.13 meV per atom in nine of ten, but about one magnetic run in fifty ended in another state."}, "notes": ["The moments are spins alone, and a site's is that within a sphere whose radius is about 0.4 of its atom's shortest bond.", "A label such as F1 counts that element's sites, in the structure's order.", "The values with spin–orbit coupling rest on a further run, with no atom moved and the spins started along c. All the others leave it out."], "caution": "Some of these results are doubtful; see the notes after them.", "values": {"magnetic_order": "antiferromagnetic", "kind_of_order_is_decided_in_this_method": false, "net_moment_μB_per_formula_unit": 0.0, "site_moments_μB": {"Hg": [0.49, -0.49], "F1": [0.07, -0.07], "F2": [0.22, -0.22], "F3": [0.23, -0.23]}, "with_spin_orbit": {"sizes_of_spin_moments_μB": {"Hg": 0.48, "F": {"from": 0.07, "to": 0.22}}}, "without_it_on_the_same_k_points": {"sizes_of_spin_moments_μB": {"Hg": 0.49, "F": {"from": 0.07, "to": 0.23}}}, "list_of_orders": [{"order": "parallel spins", "energy_meV_per_magnetic_atom": 0}, {"order": "the ground state's order (spins opposed in none of the Hg–Hg pairs at 3.91 Å, all at 5.44 Å and none at 7.49 Å)", "energy_meV_per_magnetic_atom": 0.9}, {"order": "spins opposed in none of the Hg–Hg pairs at 3.91 Å, all at 5.44 Å and all at 7.49 Å", "energy_meV_per_magnetic_atom": 4.3}, {"order": "spins opposed in none of the Hg–Hg pairs at 3.91 Å, none at 5.44 Å and all at 7.49 Å", "energy_meV_per_magnetic_atom": 4.9}, {"order": "spins opposed in all of the Hg–Hg pairs at 3.91 Å, all at 5.44 Å and none at 7.49 Å", "energy_meV_per_magnetic_atom": 8.5}]}, "structure": {"cell": {"a": 3.906, "b": 7.488, "c": 5.449, "beta": 94.89}, "sites": [["Na", "2i", 0, 0.2423, 0], ["Ca", "1g", 0.5, 0, 0.5], ["Hg", "1h", 0.5, 0.5, 0.5], ["F", "2m", -0.0071, 0, 0.2578], ["F", "2n", 0.054, 0.5, 0.2616], ["F", "4o", 0.4553, 0.2699, 0.7324]], "relaxed_in": "r²SCAN", "starting_structure": "a calculated one from the Alexandria database"}, "ground_state": {"method": "r²SCAN", "program": "dft", "energy_above_hull_meV_per_atom": 53}, "notes_on_the_results": {"notes": ["By their coarse meshes of k-points, the list's energies can be several meV off.", "The magnetic order is undecided, since the lowest states are too close to rank with confidence. One of them has a net moment of 2.0 μB per formula unit, and the values are for another. Spins are parallel out to 3.91 Å, and opposed in all of the Hg–Hg pairs at 5.45 Å and in all at 6.43 Å. The spins form alternating (001) layers, 5.4 Å apart.", "This is the lowest state found from ten collinear starts. The list's distances and energies, per Hg, are from rougher runs with fewer k-points, on the structure relaxed from parallel spins. With the two compared states relaxed and with the full k-points, this state lies 0.4 meV per Hg below parallel spins. The list leaves out further states, from +9.2 up.", "In r²SCAN, a gap as narrow as this crystal's is often half the real one, or less."]}}